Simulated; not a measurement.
{"formula": "Zr2TiSi2", "space_group": "P4/mbm", "property": "magnetic ordering temperature, exchange couplings and magnons", "method": {"name": "r²SCAN linear response, with a classical Monte Carlo", "program": "The DFT code and UppASD 6.0.2"}, "notes": ["The spins are turned slightly, with all the electrons free to relax, and the energy is mapped on E = −Σ J e·e over pairs of unit vectors, so a positive J favours parallel spins.", "The model leaves out anisotropy, which can hold a collinear order against a small gain.", "The Curie–Weiss temperature is much rougher than an ordering temperature, and can have the wrong sign where couplings compete.", "A coupling's neighbours are the number of such pairs that an atom of its first site has, on average.", "The remaining notes are on the crystal's structure and ground state.", "r²SCAN can give a metal moments that are too large, or that the real one lacks, and can choose the wrong order."], "caution": "Some of these results are doubtful; see the notes after them.", "values": {"neel_temperature_K": null, "mean_field_temperature_K": null, "curie_weiss_temperature_K": -191, "model_keeps_the_order": false, "magnon_bandwidth_meV": null, "mean_spins_with_what_they_induce_μB": {"Ti": 1.3}, "chief_couplings": [{"pair": "Ti–Ti", "distance_Å": 3.77, "neighbours": 2, "spins": "opposed", "J_meV": -29.9}, {"pair": "Ti–Ti", "distance_Å": 4.86, "neighbours": 4, "spins": "opposed", "J_meV": 2.0}, {"pair": "Ti–Ti", "distance_Å": 6.15, "neighbours": 8, "spins": "parallel", "J_meV": -1.1}, {"pair": "Ti–Ti", "distance_Å": 6.87, "neighbours": 4, "spins": "parallel", "J_meV": 1.4}, {"pair": "Ti–Ti", "distance_Å": 7.53, "neighbours": 2, "spins": "parallel", "J_meV": -3.4}, {"pair": "Ti–Ti", "distance_Å": 8.96, "neighbours": 8, "spins": "opposed", "J_meV": -0.8}]}, "structure": {"cell": {"a": 6.87, "c": 3.765}, "sites": [["Zr", "4g", 0.1738, 0.6738, 0], ["Ti", "2b", 0, 0, 0.5], ["Si", "4h", 0.3744, 0.8744, 0.5]], "relaxed_in": "r²SCAN", "starting_structure": "a calculated one from the Alexandria database"}, "ground_state": {"method": "r²SCAN", "program": "dft", "energy_above_hull_meV_per_atom": 21, "magnetic_order": "antiferromagnetic"}, "notes_on_the_results": {"notes": ["In this calculation it is a metal.", "All of one atom's couplings add up to: Ti +62.2 meV. In such a sum each counts as positive where it favours this order. The model fades them out between 12 and 24 Å, and each sum is of the faded ones, though the chief couplings are given whole. In the model, parallel spins lie 56 meV per spin above this order, with the structure held.", "Cooled in UppASD, the model ends in a spiral or canted state, 2.5 meV per spin below this order. That gain is 7.5% of the cooled state's energy. In that state the Ti–Ti pairs at 4.86 Å that are opposed in this order have a mean cosine of +0.75, and the Ti–Ti pairs at 6.15 Å that are parallel in this order have a mean cosine of −0.75.", "In a classical Monte Carlo (UppASD) the cooled state orders at 101 K, against 260 K in mean field. Since that state isn't the collinear order that was calculated, neither of its temperatures is given as a value. Couplings from small turns may not hold so far from the calculated order, so they suggest only that turning some spins would lower it.", "The response is on a k-mesh of 250 points, with a smearing of 0.1 eV.", "A metal's distant couplings converge slowly. In our test on 142 metals of up to 16 atoms, by the force theorem, a k-mesh 1.5 times as fine, with the couplings faded out by 36 Å, changed the mean-field temperature by a median 1%. It changed those stiffnesses and magnon speeds that we would give as values by a median 3%, and one in ten by over 14%, and it reversed the order's stability against small turns in 9 of the metals."]}, "run_times": {"this_property": ["r²SCAN single point (20 atoms, 48 k-points, spin-polarised, light settings): 27 s on 4 vCPUs (AMD EPYC).", "r²SCAN single point with exchange couplings (20 atoms, 250 k-points, spin-polarised): 14 min on 16 vCPUs (Intel Xeon).", "UppASD, classical Heisenberg Monte Carlo temperature scan with the model's ground state (4 spins and 1,264 couplings per cell, supercells of some thousands of spins): 8.5 min on 2 vCPUs (AMD EPYC).", "Together these used 4.2 vCPU-hours."]}}